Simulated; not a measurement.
{"stack_from_the_bottom_up": "Cu(001) | about 7.5 Cl atoms per nm² | Cu(001)", "subject": "The electrical resistance and the adhesion of a join that holds foreign atoms, such as an etch, a precursor or the air leaves, as at the floor of a via in a chip's wiring.", "series": ["Conductors on both sides of about 7.5 Cl atoms per nm² (what changes is the conductor)", "About 7.5 foreign atoms per nm² between two crystals of Cu(001) (what changes is their element)"], "method": {"structure": "Plane-wave PAW r²SCAN in our DFT code, at 0 K, with a smooth cutoff centred on 450 eV and no spin–orbit coupling. The slab has 130 atoms and 58 Å², with vacuum beyond it and a dipole correction. Its crystals share one plane lattice, at which each bulk was relaxed along the normal. Each lead's outer planes keep that bulk's spacing, and the upper ones move as one block. The rest was relaxed with 16 k-points in the plane and 0.2 eV of Gaussian smearing, without spin.", "search": "The learned potentials PET-MAD-XS and PET-MAD proposed forms, in 720 relaxations and short anneals. Those varied each crystal's translation and twin, the foreign atoms' places, and the number of each lead's atoms at its face (by whole formula units), which come from or go to its bulk. 4 of 4 independent searches ended within 0.01 J/m² of PET-MAD's lowest. r²SCAN relaxed 12 forms, and the lowest that kept both leads' crystals whole is given. The faces, their orientation and the repeat were chosen, and the foreign atoms were kept at the join and from forming a gas's molecules, so their loss wasn't tried.", "resistance": "Landauer transmission at zero bias between two semi-infinite perfect crystals, from plane-wave PAW DFT in our DFT code, in r²SCAN, PBEsol and LAK (the meta-GGA of Lebeda, Aschebrock and Kümmel), all on one structure. The junction's potential comes from a slab of 220 atoms, with about 15 Å or more of each crystal, k-points that span 38 Å or more, a Gaussian smearing of 0.1 eV and no search for lower electronic states. Each crystal's potential comes from a bulk run of its own. The plane waves fade out smoothly around 450 eV in r²SCAN, 390 eV in PBEsol and 570 eV in LAK. The conductance per area, G, is averaged over the electrons' energies at 300 K, with the atoms at rest, and is summed over 74 inequivalent k-points in r²SCAN, on a fixed mesh of 12×12. With G₁ and G₂ the perfect crystals' ballistic conductances, the specific resistance is 1/G − (1/G₁ + 1/G₂)/2, a formula that takes the arriving electrons' directions to be randomised. 1 fΩ m² is 10⁻¹⁵ Ω m².", "adhesion": "The work of separation is the least that was found for a cut at the join, with the foreign atoms free to take any place on either face, so a fast crack may need more. The leads' atoms only relax after each such move, though that can rebuild a face. None comes from or goes to the bulk on parting, so the faces keep any vacancies of the join. The potentials relaxed 688 partings, and r²SCAN their best 6. Those came from two independent searches, whose works agreed within 0.01 J/m². They tried other places for the foreign atoms only in cuts that ran among them or within about a plane of the nearest, though then from any depth, and only relaxed the other cuts. Each half keeps the stack's plane lattice, and was shaken and relaxed by r²SCAN, with no other search for reconstructions. The energies are single points with 30 k-points and 0.15 eV of smearing, extrapolated to none, each with a search for lower electronic states, which tries other magnetic orders in r²SCAN only. PBEsol and RPBE use r²SCAN's structures, scaled evenly to their own mean volume of the two leads."}, "checks_and_errors": {"resistance": "This method missed its lab check. On sharp joins of 27 pairs of elemental metals, the main method differed from the resistances measured in cold, mostly sputtered multilayers by a factor of 1.8 on average, with 16 too high, and several off by over threefold. A magnet counted by a quarter of the sum of its two spins' resistances. Without the 4 pairs that mix most in those samples the mean factor was 1.6. Where two pairs' measurements differ by over 75%, it ordered them rightly 83% of the time. Through a layer of h-BN it was many orders of magnitude under the one measurement, whose transferred sheet may not have been in clean contact. We found no usable measurement for a conducting liner, a residue or a compound's join. As a second code, SIESTA with TBtrans repeated 88 of our smaller junctions in PBEsol, on the same structures and by the same formula. Of those, 53 had a liner or residue, and 81 were drawn at random. It gave no result on 2 more. It hadn't finished 2 more. Our DFT code's whole resistance differed from SIESTA's by a median 1.9%, and by at most 17%.", "adhesion": "Works of adhesion missed our lab check, on 12 similar pairs, nearly all with Cu. Clean cells at 0 K differed from the measurements, most of which were made hot, by 99% of their size on average (10 too high).", "our_tests_of_these_stacks": "In 12 stacks, longer leads with refined k-points moved the resistance by under 4%, but by 9% through graphene. In eight, denser k-points moved the work by under 1%. The structure is far less sure. Nearly tied forms have differed twofold in resistance. In ten such joins a repeat of 1.6 to 2 times the area, with nearly the same amount, changed the resistance by a median 11% and by up to 33%. It changed the work by a median 11% and by up to 43%, except that the weakest join's doubled. Those changes include any misses of the searches. In 12 drawn at random, a search of twice the effort from another seed ended over 0.01 J/m² lower twice and higher twice, by up to 0.09 J/m² (about 4% of a typical work). ", "limits": "A join with foreign atoms is in the lowest form that was found with the conductors' faces free to rearrange, and not as a process would leave it. Leads of one conductor are aligned or twinned, so their clean join has no ordinary grain boundary and little or no resistance, whereas two conductors' has its own. The repeat is too small for wide islands. Semilocal functionals can make an oxide or a halide conduct too well."}, "layers_in_r²SCAN": {"lower Cu": {"crystal": "fcc", "surface_cells": 9, "principal_strains_in_the_plane_percent": [0.0, 0.0], "strain_along_the_normal_percent": 0.0}, "Cl": {"atoms": {"Cl": 4}, "atoms_per_nm2": 7.0, "range_of_their_heights_A": 0.0}, "upper Cu": {"crystal": "fcc", "surface_cells": 9, "principal_strains_in_the_plane_percent": [0.0, 0.0], "strain_along_the_normal_percent": 0.0, "least_angle_between_its_closest_rows_and_those_of_the_crystal_below_deg": 0}, "the_conductor's_atoms_at_the_join_beyond_two_perfect_faces": 0}, "resistance": {"by_method": {"r²SCAN": {"specific_resistance_fOhm_m2": 3.34, "conductance_per_fOhm_m2": 0.236, "perfect_crystal's_ballistic_conductance_per_fOhm_m2": 1.11, "percent_of_channels_reflected": 78.8, "change_in_the_resistance_on_every_other_k_point_percent": 4.4}, "PBEsol": {"specific_resistance_fOhm_m2": 2.6, "conductance_per_fOhm_m2": 0.2858, "perfect_crystal's_ballistic_conductance_per_fOhm_m2": 1.11, "percent_of_channels_reflected": 74.3, "change_in_the_resistance_on_every_other_k_point_percent": 4.8}, "LAK": {"specific_resistance_fOhm_m2": 3.88, "conductance_per_fOhm_m2": 0.2093, "perfect_crystal's_ballistic_conductance_per_fOhm_m2": 1.11, "percent_of_channels_reflected": 81.1, "change_in_the_resistance_on_every_other_k_point_percent": 3.5}}, "range_across_methods_as_percent_of_their_mean": 39.0, "what_it_adds_to_a_via_of_10_by_10_nm_in_r²SCAN_ohm": 33.4}, "adhesion": {"the weakest cut": {"work_of_separation_J_m2": {"r²SCAN": 0.45, "PBEsol": 0.43, "RPBE": 0.08}, "Cl_atoms_on_each_half": {"lower": 2, "upper": 2}, "outer_layers_of_each_relaxed_half_ending_at_its_face": {"lower": "9 Cu / 9 Cu / 2 Cl", "upper": "9 Cu / 9 Cu / 2 Cl"}, "work_functions_of_the_parted_faces_in_r²SCAN_eV": {"lower half": 4.86, "upper half": 4.86}}}, "other_low_forms": [{"r²SCAN_energy_over_the_given_form_J_m2": 0.013, "r²SCAN_specific_resistance_fOhm_m2": 3.58}, {"r²SCAN_energy_over_the_given_form_J_m2": 0.013, "r²SCAN_specific_resistance_fOhm_m2": 3.34}], "with_copper_for_comparison": {"Cu(111) | about 7.5 Cl atoms per nm² | Cu(111)": {"specific_resistance_fOhm_m2": {"r²SCAN": 3.69, "PBEsol": 2.92, "LAK": 4.34}, "work_of_separation_J_m2": {"r²SCAN": 0.26, "PBEsol": 0.26}}}, "bonds_and_charges_in_r²SCAN": {"Cl": {"its_atoms": {"Cl": {"atoms": 4, "mean_bader_charge_e": -0.61}}, "their_neighbours": {"Cl-Cl": {"shortest_A": 3.7}, "Cl-Cu": {"shortest_A": 2.43, "within_2.81_A": {"for_each_atom": 4.0, "mean_A": 2.45}}}, "the_leads'_atoms_that_it_touches_beyond_that_range": {"Cu": {"atoms": 16, "mean_bader_charge_e": 0.13}}}, "the leads' deeper relaxed planes": {"lower Cu": {"Cu": {"atoms": 27, "mean_bader_charge_e": 0.01}}, "upper Cu": {"Cu": {"atoms": 27, "mean_bader_charge_e": 0.01}}}, "net_bader_charge_e_per_nm2": {"Cl": -4.3}}, "notes": ["From the bottom up, the repeat's layers of atoms around the Cl are 9 Cu / 9 Cu / 4 Cl / 9 Cu / 9 Cu, with 1.8, 2.1, 2.1 and 1.8 Å between their mean heights. One plane there is crossed by no bond of under 2.91 Å between the leads' atoms.", "A small or negative work, as in RPBE, is unsure, since these methods have no long-range dispersion and only r²SCAN relaxed the gap."], "structure": {"about": "The relaxed slab. Its first 27 atoms and its next 27 are perfect crystal, which the lower and the upper lead continue.", "cell_A": [[7.5851, 0.0, 0.0], [0.0, 7.5851, 0.0], [0.0, 0.0, 39.0]], "atoms_A": [["Cu", 1.264, 1.264, 10.076], ["Cu", 1.264, 3.793, 10.076], ["Cu", 1.264, 6.321, 10.076], ["Cu", 3.793, 1.264, 10.076], ["Cu", 3.793, 3.793, 10.076], ["Cu", 3.793, 6.321, 10.076], ["Cu", 6.321, 1.264, 10.076], ["Cu", 6.321, 3.793, 10.076], ["Cu", 6.321, 6.321, 10.076], ["Cu", 0.0, 0.0, 8.288], ["Cu", 0.0, 2.528, 8.288], ["Cu", 0.0, 5.057, 8.288], ["Cu", 2.528, 0.0, 8.288], ["Cu", 2.528, 2.528, 8.288], ["Cu", 2.528, 5.057, 8.288], ["Cu", 5.057, 0.0, 8.288], ["Cu", 5.057, 2.528, 8.288], ["Cu", 5.057, 5.057, 8.288], ["Cu", 6.321, 6.321, 6.5], ["Cu", 6.321, 1.264, 6.5], ["Cu", 6.321, 3.793, 6.5], ["Cu", 1.264, 6.321, 6.5], ["Cu", 1.264, 1.264, 6.5], ["Cu", 1.264, 3.793, 6.5], ["Cu", 3.793, 6.321, 6.5], ["Cu", 3.793, 1.264, 6.5], ["Cu", 3.793, 3.793, 6.5], ["Cu", 5.054, 0.002, 28.575], ["Cu", 5.054, 5.059, 28.575], ["Cu", 5.054, 2.53, 28.575], ["Cu", 2.525, 0.002, 28.575], ["Cu", 2.525, 5.059, 28.575], ["Cu", 2.525, 2.53, 28.575], ["Cu", -0.003, 0.002, 28.575], ["Cu", -0.003, 5.059, 28.575], ["Cu", -0.003, 2.53, 28.575], ["Cu", 3.789, 6.323, 30.362], ["Cu", 3.789, 3.795, 30.362], ["Cu", 3.789, 1.266, 30.362], ["Cu", 1.261, 6.323, 30.362], ["Cu", 1.261, 3.795, 30.362], ["Cu", 1.261, 1.266, 30.362], ["Cu", 6.318, 6.323, 30.362], ["Cu", 6.318, 3.795, 30.362], ["Cu", 6.318, 1.266, 30.362], ["Cu", 2.525, 5.059, 32.15], ["Cu", 2.525, 2.53, 32.15], ["Cu", 2.525, 0.002, 32.15], ["Cu", -0.003, 5.059, 32.15], ["Cu", -0.003, 2.53, 32.15], ["Cu", -0.003, 0.002, 32.15], ["Cu", 5.054, 5.059, 32.15], ["Cu", 5.054, 2.53, 32.15], ["Cu", 5.054, 0.002, 32.15], ["Cu", 6.312, 6.304, 17.217], ["Cu", 6.33, 1.281, 17.217], ["Cu", 6.321, 3.793, 17.108], ["Cu", 1.264, 6.336, 17.235], ["Cu", 1.279, 1.264, 17.235], ["Cu", 1.248, 3.803, 17.218], ["Cu", 3.777, 6.321, 17.235], ["Cu", 3.792, 1.249, 17.235], ["Cu", 3.809, 3.782, 17.218], ["Cu", 5.036, 5.057, 15.444], ["Cu", 5.058, 0.012, 15.469], ["Cu", 5.056, 2.508, 15.445], ["Cu", 0.0, 5.078, 15.445], ["Cu", -0.001, 7.573, 15.469], ["Cu", 0.021, 2.528, 15.444], ["Cu", 2.54, 5.056, 15.47], ["Cu", 2.528, 0.0, 15.492], ["Cu", 2.516, 2.53, 15.47], ["Cu", 3.789, 3.784, 13.657], ["Cu", 3.79, 6.329, 13.66], ["Cu", 3.784, 1.262, 13.66], ["Cu", 6.321, 3.793, 13.652], ["Cu", 6.312, 6.324, 13.658], ["Cu", 6.33, 1.261, 13.658], ["Cu", 1.268, 3.802, 13.657], ["Cu", 1.273, 6.323, 13.66], ["Cu", 1.267, 1.256, 13.66], ["Cu", 2.526, 2.528, 11.868], ["Cu", 2.531, 5.057, 11.868], ["Cu", 2.528, 0.0, 11.866], ["Cu", 5.058, 2.525, 11.869], ["Cu", 5.054, 5.056, 11.87], ["Cu", 5.057, 0.002, 11.869], ["Cu", 0.003, 2.529, 11.87], ["Cu", -0.001, 5.06, 11.869], ["Cu", 0.0, -0.002, 11.869], ["Cu", 2.516, 5.075, 21.432], ["Cu", 2.535, 2.514, 21.433], ["Cu", 2.525, 0.002, 21.541], ["Cu", 7.567, 5.059, 21.414], ["Cu", -0.003, 2.546, 21.414], ["Cu", 0.013, 0.012, 21.432], ["Cu", 5.054, 5.044, 21.414], ["Cu", 5.069, 2.53, 21.414], ["Cu", 5.037, 7.577, 21.432], ["Cu", 1.262, 3.782, 23.18], ["Cu", 1.261, 1.287, 23.205], ["Cu", 1.24, 6.323, 23.206], ["Cu", 6.318, 3.795, 23.157], ["Cu", 6.306, 1.265, 23.179], ["Cu", 6.33, 6.324, 23.179], ["Cu", 3.789, 3.807, 23.18], ["Cu", 3.81, 1.266, 23.205], ["Cu", 3.79, 6.302, 23.205], ["Cu", 7.573, 2.533, 24.99], ["Cu", -0.007, 0.011, 24.992], ["Cu", -0.006, 5.05, 24.99], ["Cu", 5.057, 2.539, 24.99], ["Cu", 5.057, -0.007, 24.992], ["Cu", 5.062, 5.056, 24.99], ["Cu", 2.535, 2.534, 24.992], ["Cu", 2.525, 0.002, 24.998], ["Cu", 2.516, 5.056, 24.992], ["Cu", 6.315, 1.266, 26.781], ["Cu", 6.32, 6.323, 26.781], ["Cu", 6.318, 3.795, 26.783], ["Cu", 3.792, 1.266, 26.78], ["Cu", 3.789, 6.32, 26.781], ["Cu", 3.789, 3.797, 26.781], ["Cu", 1.262, 1.27, 26.781], ["Cu", 1.258, 6.324, 26.78], ["Cu", 1.262, 3.792, 26.781], ["Cl", 3.833, 2.484, 19.327], ["Cl", 0.041, 1.311, 19.322], ["Cl", 1.221, 5.103, 19.327], ["Cl", 5.013, 6.277, 19.323]]}, "run_times": ["r²SCAN relaxation of a bulk crystal, in our DFT code (1 atoms): 7 s on 8 vCPUs (AMD EPYC).", "r²SCAN relaxation of the bulk crystals on their common plane lattice, in our DFT code (1 atoms): 22 s on 16 vCPUs (Intel Xeon).", "search for the stack's forms with the learned potentials PET-MAD-XS and PET-MAD, 4 runs (130 atoms): 1,117 to 1,800 s each on 16 vCPUs (AMD EPYC, Intel Xeon).", "r²SCAN relaxation of the stack, in our DFT code, 12 runs (129 to 133 atoms): 386 to 5,702 s each on 16 vCPUs (AMD EPYC, Intel Xeon).", "r²SCAN single point of a strained bulk crystal, in our DFT code (1 atoms): 11 s on 16 vCPUs (AMD EPYC).", "r²SCAN single point, in our DFT code, 3 runs (130 atoms): 965 to 1,992 s each on 32 vCPUs (AMD EPYC, AMD EPYC 9755, Intel Xeon).", "search for the weakest cut with the learned potentials PET-MAD-XS and PET-MAD, 2 runs (130 atoms): 194 to 244 s each on 16 vCPUs (AMD EPYC).", "r²SCAN relaxation of one of the parted halves, in our DFT code, 12 runs (64 to 66 atoms): 75 to 226 s each on 16 vCPUs (AMD EPYC, Intel Xeon).", "r²SCAN single point, in our DFT code, 2 runs (65 atoms): 697 to 878 s each on 16 vCPUs (AMD EPYC).", "PBEsol relaxation of a bulk crystal, in our DFT code (1 atoms): 6 s on 8 vCPUs (AMD EPYC).", "PBEsol single point, in our DFT code, 2 runs (65 atoms): 429 to 583 s each on 16 vCPUs (Intel Xeon).", "RPBE relaxation of a bulk crystal, in our DFT code (1 atoms): 10 s on 8 vCPUs (AMD EPYC).", "RPBE single point, in our DFT code, 2 runs (65 atoms): 460 to 467 s each on 16 vCPUs (AMD EPYC, Intel Xeon).", "PBEsol single point, in our DFT code (130 atoms): 1,222 s on 32 vCPUs (Intel Xeon).", "RPBE single point, in our DFT code (130 atoms): 419 s on 32 vCPUs (AMD EPYC).", "r²SCAN transmission in our DFT code, 3 runs (220 atoms): 78 to 84 s each on one H100.", "PBEsol transmission in our DFT code (220 atoms): 65 s on one H100.", "LAK transmission in our DFT code (220 atoms): 138 s on one H100."]}